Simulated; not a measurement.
{"formula": "BaNi2Cu", "space_group": "R3m", "property": "magnetocrystalline anisotropy and orbital moments", "method": {"name": "r²SCAN with spin–orbit coupling, in the projected form, by second variation, summed by tetrahedra", "program": "dft", "known_error": "On 20 ferromagnetic metals in our tests, given their measured structures and orders, it had the measured easy direction for 16 and the anisotropy constant within a factor of two for 10, but another order can reverse its sign. r²SCAN has no unique form for spins that can tilt. On 60 random magnets with small cells, in the DFT code but with smearing, older PAW data and coarser k-meshes, the spin–orbit part in its multicollinear form, which we trust less, differed from the projected form's by a median of 21%, and had the other sign for 6. In the projected form, second variation came within 10% of self-consistent runs for 56 of the 58 of those that had both."}, "notes": ["The anisotropy is for 0 K, and includes the dipolar energy. We haven't tested the orbital moments against measurements.", "An element's sites are numbered as they come in the structure."], "caution": "The crystal's structure or ground state is in some doubt; see the notes after the results.", "structure": {"cell": {"a": 4.133, "c": 16.121}, "sites": [["Ba", "3a", 0, 0, 0], ["Ni", "3a", 0, 0, 0.1816], ["Ni", "3a", 0, 0, 0.5046], ["Cu", "3a", 0, 0, 0.8162]], "relaxed_in": "r²SCAN", "starting_structure": "a calculated one from the Alexandria database"}, "values": {"anisotropy_constant_MJ_per_m3": 0.37, "anisotropy_energy_meV_per_magnetic_atom": 0.092, "easy_axis": "c", "direction_is_clear_of_the_k_point_error": true, "spin_magnetisation_T": 0.09, "orbital_moments_μB": {"spins along c": {"Ba": -0.001, "Ni1": 0.044, "Ni2": 0.051}, "spins along a": {"Ba": -0.003, "Ni1": 0.022, "Ni2": 0.026}}}, "ground_state": {"method": "r²SCAN", "program": "dft", "energy_above_hull_meV_per_atom": 29, "magnetic_order": "ferromagnetic", "kind_of_order_is_decided_in_this_method": false}, "notes_on_the_results": {"notes": ["Spin–orbit coupling is added to the collinear state by second variation. In r²SCAN the spin moments within atomic spheres are Ni1 0.38, Ni2 0.42 μB.", "The easy axis is c. Spins at right angles to it, along a, cost 0.092 meV per magnetic atom more, so K = 0.372 MJ/m³, to within about 0.029 from the k-points and how they are summed.", "In meV per magnetic atom, the energy along a less that along c is made of +0.093 from spin–orbit coupling in second variation with smearing, +0.001 from removing the smearing and −0.002 from the dipolar fields between the atoms (without a sample's shape). Half the change in each element's spin–orbit energy is Ba −0.002, Ni +0.097, Cu −0.004. That splits what two elements cause together equally between them, and would add up to the first part if second order were exact.", "Orbital moments are means over a site's atoms, projected on orthogonalised (Löwdin) atomic orbitals, in second variation, and positive where parallel to the atom's spin.", "The anisotropy field 2|K|/M would be 10.2 T and the hardness 7.44, but no field, magnetic hardness or energy product is given as a value where μ₀M is under 0.2 T.", "The dipolar part is summed over the spin density of the run without spin–orbit coupling. It leaves out each atom's field on itself, taking an atom to be all the points that lie nearest to it.", "In its projected form, r²SCAN sees the spin density only along the direction that is being tested, so a tilt of the spins away from that direction has no exchange field.", "The finest k-mesh has 5,400 points. The directions' energies are summed on it by tetrahedra, which have no smearing but converge more slowly with the k-mesh. The density, the spin and orbital moments and the elements' shares have a Gaussian smearing of 0.1 eV. The PAW data and the cutoff, of 528 eV, are the defaults of the DFT code.", "The remaining notes are on the crystal's structure and ground state.", "Another structure of this formula, one from Alexandria in space group R-3m, lies 11 meV per atom below the crystal.", "The magnetic order is undecided, since the lowest states are too close to rank with confidence. DFT often gives a metal weak moments that the real one lacks, so this one's may not be real."]}, "run_times": {"this_property": ["r²SCAN single point (4 atoms, 675 k-points, spin-polarised): 42 s on 4 vCPUs (Intel Xeon).", "NumPy and SciPy, dipolar sum over the spin density: 2 s on 4 vCPUs (Intel Xeon).", "r²SCAN single point with force-theorem magnetic anisotropy, continued from the converged state (4 atoms, 675 k-points, 5,400-point k-mesh for the non-self-consistent bands, spin-polarised): 4.2 min on 4 vCPUs (Intel Xeon).", "Together these used 20 vCPU-minutes."]}}